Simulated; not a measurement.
{"formula": "Na2Li5Sn4", "space_group": "R-3m", "property": "electric field gradients and quadrupole couplings", "method": {"name": "r²SCAN", "program": "dft", "known_error": "In our tests on 74 crystals, 83 quadrupole couplings of various elements lay typically 10% from the measured ones, and within 25% four times in five, though small ones can be far off."}, "notes": ["The gradients are for atoms at rest. Vzz is the tensor's principal value of largest size. A coupling is the size of eQVzz/h, for the isotope's tabulated quadrupole moment Q (Stone, IAEA, INDC(NDS)-0833, 2021). A site's number counts its element's sites in the structure's order.", "Spin–orbit coupling is left out, which can move the gradients at and beside Sn. In our tests it moved some heavy elements' by next to nothing, and Bi's in Bi₂Se₃ by over half."], "caution": "Some of these results are doubtful; see the notes after them.", "structure": {"cell": {"a": 4.922, "c": 73.059}, "sites": [["Na", "6c", 0, 0, 0.0462], ["Na", "6c", 0, 0, 0.244], ["Li", "6c", 0, 0, 0.2018], ["Li", "6c", 0, 0, 0.2852], ["Li", "6c", 0, 0, 0.323], ["Li", "6c", 0, 0, 0.4399], ["Li", "6c", 0, 0, 0.477], ["Sn", "6c", 0, 0, 0.1198], ["Sn", "6c", 0, 0, 0.1594], ["Sn", "6c", 0, 0, 0.3616], ["Sn", "6c", 0, 0, 0.3996]], "relaxed_in": "r²SCAN", "starting_structure": "a measured one from the Crystallography Open Database"}, "values": {"sites": {"Na1": {"Vzz_1e21_V_per_m2": 0.51, "asymmetry": 0.0, "Vzz_axis": "along c", "isotope": "23Na", "quadrupole_coupling_size_MHz": 1.29, "highest_NQR_line_MHz": 0.645}, "Na2": {"Vzz_1e21_V_per_m2": -0.2, "asymmetry": 0.0, "Vzz_axis": "along c (towards a neighbouring Li)", "isotope": "23Na", "quadrupole_coupling_size_MHz": 0.515, "highest_NQR_line_MHz": 0.257}, "Li1": {"Vzz_1e21_V_per_m2": 0.09, "asymmetry": 0.0, "isotope": "7Li", "quadrupole_coupling_size_MHz": 0.084, "highest_NQR_line_MHz": 0.042}, "Li2": {"Vzz_1e21_V_per_m2": -0.01}, "Li3": {"Vzz_1e21_V_per_m2": -0.05, "asymmetry": 0.0, "isotope": "7Li", "quadrupole_coupling_size_MHz": 0.048, "highest_NQR_line_MHz": 0.024}, "Li4": {"Vzz_1e21_V_per_m2": 0.02}, "Li5": {"Vzz_1e21_V_per_m2": -0.01}, "Sn1": {"Vzz_1e21_V_per_m2": 20.2, "asymmetry": 0.0}, "Sn2": {"Vzz_1e21_V_per_m2": -11.5, "asymmetry": 0.0}, "Sn3": {"Vzz_1e21_V_per_m2": -3.01, "asymmetry": 0.0}, "Sn4": {"Vzz_1e21_V_per_m2": -5.2, "asymmetry": 0.0}}}, "ground_state": {"method": "r²SCAN", "program": "dft", "energy_above_hull_meV_per_atom": 88, "magnetic_order": "none"}, "notes_on_the_results": {"notes": ["At Na2, a coarser mesh of k-points changes the gradient by 6%.", "At Li1, Li2, Li3, Li4, Li5, Sn1, Sn2, Sn3 and Sn4, a coarser mesh of k-points may change the gradient by up to a quarter, or by 0.04 × 10²¹ V/m² where it is small.", "At Li2 the asymmetry comes out as 0.00, and 7Li's coupling and highest NQR line as 0.0076 and 0.0038 MHz. Only Vzz is given as a value, and it shows only that the gradient is near zero, since in a metal so small a one may be mostly the k-mesh's noise.", "At Li4 the asymmetry comes out as 0.00, and 7Li's coupling and highest NQR line as 0.021 and 0.011 MHz. Only Vzz is given as a value, and it shows only that the gradient is near zero, since in a metal so small a one may be mostly the k-mesh's noise.", "At Li5 the asymmetry comes out as 0.00, and 7Li's coupling and highest NQR line as 0.0063 and 0.0032 MHz. Only Vzz is given as a value, and it shows only that the gradient is near zero, since in a metal so small a one may be mostly the k-mesh's noise.", "The remaining notes are on the crystal's structure and ground state.", "The crystal's relaxation moved far from the starting structure.", "Its volume ends 11% larger than in the measured structure from which it began, which is beyond the usual error."]}, "run_times": {"this_property": ["r²SCAN single point with electric field gradients, 2 runs (22 atoms): 11 s (392 k-points) and 12 s (200 k-points) on 16 vCPUs (AMD EPYC)."]}}